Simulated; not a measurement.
{"material": "amorphous Sn₇₆Mg₁₉Ga₅ oxide", "nominal_atomic_percent": {"Ga": 1.8, "Mg": 6.82, "O": 64.09, "Sn": 27.29}, "how_its_cells_were_made": "The learned potential PET-MAD-S 1.6 cooled 6 melts of about 102 atoms (starting temperature 3300 to 3700 K) at 73 to 240 K/ps, with its pressure corrected to DFT's, to 45% of their starting temperature, and then to 300 K in a few ps. VASP, in r²SCAN+rVV10 without spin, then relaxed each glass's atoms and volume at 0 K. Springs kept the hot anions from pairing. So fast a quench leaves more disorder than a real glass has, and the composition may really crystallise or unmix.", "cell": "Number 4 of 6. One cell's values scatter about the glass's.", "atoms_in_the_cell": {"Ga": 2, "Mg": 7, "O": 66, "Sn": 28}, "structure": {"method": "A learned potential's quench, last relaxed in r²SCAN+rVV10 by our DFT code.", "cubic_cell_side_angstrom": 10.797, "positions_angstrom": {"Ga": [[6.21, 2.14, 7.9], [10.05, 0.23, 3.41]], "Mg": [[9.19, 1.49, 8.08], [10.77, 6.55, 5.05], [6.8, 3.33, 2.83], [3.46, 4.55, 2.53], [2.17, 1.62, 2.45], [1.56, 9.06, 4.89], [6.07, 4.57, 0.4]], "O": [[2.27, 2.65, 5.87], [1.87, 5.98, 6.21], [6.1, 0.43, 0.35], [7.83, 6.65, 9.25], [0.05, 1.58, 2.39], [1.61, 6.73, 0.89], [1.38, 1.08, 10.77], [10.6, 9.81, 2.03], [6.42, 2.37, 4.74], [2.46, 10.6, 5.88], [7.98, 9.21, 5.17], [8.71, 3.68, 3.7], [4.17, 4.37, 4.54], [7.6, 3.32, 1.06], [2.81, 6.38, 9.1], [10.69, 9.61, 10.05], [3.7, 1.4, 3.87], [5.31, 0.81, 6.57], [0.01, 10.42, 4.95], [5.7, 6.95, 4.57], [0.25, 8.17, 6.37], [8.92, 6.56, 4.23], [9.46, 4.53, 9.69], [3.39, 3.1, 9.86], [10.56, 2.37, 5.25], [2.62, 9.03, 8.23], [5.11, 9.73, 4.81], [1.06, 3.99, 0.03], [7.43, 8.05, 2.5], [4.25, 0.21, 9.42], [4.53, 6.06, 0.97], [2.42, 9.68, 3.14], [5.1, 8.11, 9.84], [6.05, 2.72, 9.76], [0.03, 2.71, 7.73], [6.81, 5.52, 2.2], [5.05, 8.88, 1.82], [8.56, 8.75, 7.83], [1.99, 4.22, 8.04], [9.54, 1.68, 10.01], [3.53, 0.7, 1.37], [8.44, 0.9, 3.9], [8.23, 0.75, 6.37], [7.24, 0.73, 8.77], [0.56, 4.8, 4.48], [7.54, 9.15, 10.45], [5.54, 5.26, 9.38], [3.13, 8.09, 5.86], [0.08, 6.97, 9.06], [0.67, 7.72, 3.68], [2.08, 1.15, 8.29], [5.75, 8.95, 7.53], [4.54, 6.08, 7.13], [9.57, 7.23, 0.63], [4.87, 3.26, 7.23], [7.92, 3.18, 7.34], [6.22, 0.2, 2.95], [2.51, 9.07, 0.34], [3.53, 6.56, 3.27], [10.55, 0.11, 7.6], [1.87, 3.48, 2.56], [8.51, 0.36, 1.25], [10.08, 5.07, 1.83], [7.25, 6.15, 6.83], [4.94, 3.34, 1.61], [10.03, 5.34, 6.68]], "Sn": [[3.42, 7.32, 10.71], [6.75, 0.2, 4.96], [8.64, 6.39, 2.25], [9.23, 8.22, 9.62], [10.75, 3.6, 3.06], [1.08, 1.11, 6.48], [0.03, 5.63, 10.74], [4.24, 10.44, 3.0], [4.29, 2.55, 5.39], [5.4, 7.03, 2.55], [5.99, 9.98, 9.36], [0.84, 4.09, 6.33], [1.59, 7.35, 7.69], [7.03, 9.79, 1.55], [9.57, 9.67, 6.43], [1.29, 8.42, 2.0], [7.67, 1.79, 10.72], [4.08, 9.74, 6.59], [10.38, 0.36, 0.5], [3.75, 6.25, 5.26], [7.47, 7.32, 5.27], [3.9, 4.58, 8.46], [8.64, 5.1, 8.04], [1.35, 2.76, 9.35], [8.52, 2.51, 5.29], [4.55, 1.91, 0.19], [5.99, 6.95, 8.36], [2.26, 10.43, 9.61]]}}, "density": {"method": "The volume that VASP's r²SCAN+rVV10 gave after the learned potential's quench.", "known_error": "It was 4% from the measured density (root mean square) in 45 oxide glasses and dense films.", "g_per_cm3": 6.19}, "thermal_conductivity": {"method": "Calculated by the harmonic theory of Allen and Feldman, in r²SCAN+rVV10 without spin, by our plane-wave PAW DFT code. That relaxed the cell's atoms again at its volume, to 0.003 eV/Å, and found its force constants by perturbation theory, at 500 eV and Γ. They were interpolated to 4×4×4 wavevectors, with the long-ranged forces of the Born charges. A mode's diffusivity sums its couplings to the others by the heat flux, and we gave that sum's delta function a Gaussian's standard deviation of 1.1 meV, which is four spacings of the lower half of the modes. The modes have Bose–Einstein statistics, and the structure is frozen at every temperature. Anharmonicity, the long free paths of sound waves, any electrons' heat and a film's interfaces are left out.", "known_error": "It usually reads low, and it failed its check on films. For about 55 bulk oxide glasses at room temperature, it gave a median 0.8 of the measured value, and 0.65 to 1.1 for eight in ten. About a quarter of those were measured as diffusivities, which we multiplied by our own heat capacities. For 19 oxide and nitride films the median was 0.8 too, but that range was 0.5 to 1.6, and it predicted the changes between one laboratory's films no better than assuming none. In–Zn and In–Ga–Zn oxides read 0.45 to 0.75, and no oxide of Hf or Zr could be checked. Other temperatures are nearly unchecked, and the cold values can be much lower still, as Si₃N₄'s was at 100 K.", "at_300_k_w_per_m_k": 0.855, "along_x_y_and_z_at_300_k_w_per_m_k": [0.848, 0.874, 0.842], "by_temperature_w_per_m_k": {"100 K": 0.44, "150 K": 0.603, "200 K": 0.718, "250 K": 0.798, "300 K": 0.855, "400 K": 0.924, "500 K": 0.962, "600 K": 0.985}}, "dielectric_response": {"method": "Perturbation theory in r²SCAN+rVV10 by our DFT code, on a shifted 2×2×2 mesh, with the ions' part from the harmonic modes at Γ. One soft mode can dominate that part in a cell.", "known_error": "These weren't themselves checked against measurements. In 356 oxide cells both constants were a median 2% above those of a method in VASP, whose static constant erred by about 25% against measured oxides. That one was 1.6 to 1.8 times too high for five of nine films with much La or Zr, and only 0.4 to 0.6 of the four highest measured constants, those of Nb₂O₅, SrTa₂O₆, LaLuO₃ and a bismuth borate.", "electronic_dielectric_constant": 4.21, "static_dielectric_constant": 14.4, "mean_born_charges_e": {"Ga": 3.06, "Mg": 2.19, "O": -2.06, "Sn": 4.08}}, "notes_on_the_results": {"remarks": ["1 of the 6 melts showed Bragg peaks at first, and ended amorphous only when cooled again, faster."]}, "run_times": ["r²SCAN+rVV10 relaxation, perturbation theory with a field and Allen–Feldman sums in our DFT code (103 atoms): 818 s on 16 vCPUs (Intel Xeon)."]}